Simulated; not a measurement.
{"formula": "MnAlGe", "space_group": "P4/nmm", "property": "dilute substitutional solute", "of": {"solute": "Sr"}, "method": {"name": "r²SCAN supercell, relaxed in a fixed cell and corrected for its strain", "program": "dft", "known_error": "In pure non-magnetic metals, plain r²SCAN missed 22 measured heats of solution by 0.13 eV on average and up to 0.5, 32 changes of volume by 0.6 Å³ and up to 3.8, with transition metals' the worst, and 18 bindings with a vacancy by 0.07 eV and up to 0.2, and all three heats at saturation were 0.3 to 0.7 eV too high; no compound was checked; no magnet was checked in this functional."}, "notes": ["One atom of Sr took the place of one of Al or Ge or Mn in a ferromagnetic supercell of 48 atoms that repeats every 9.8 Å, and the atoms were relaxed in the fixed cell. Each of three unlike sites was calculated.", "The remaining notes are on the crystal's structure and ground state.", "r²SCAN can give a metal moments that are too large, or that the real one lacks, and can choose the wrong order."], "structure": {"origin_choice": 2, "cell": {"a": 3.859, "c": 5.981}, "sites": [["Mn", "2a", 0.75, 0.25, 0], ["Al", "2c", 0.25, 0.25, 0.2997], ["Ge", "2c", 0.25, 0.25, 0.7182]], "relaxed_in": "r²SCAN", "starting_structure": "a measured one from the Crystallography Open Database"}, "values": {"replaces": "Al", "heat_of_solution_from_its_element_eV": 1.37, "chemical_potential_of_the_replaced_atom_for_that_heat_from_its_element_eV": -0.34, "heat_of_solution_at_saturation_eV": 3.3, "change_of_volume_Å3_per_solute_atom": 26.0}, "ground_state": {"method": "r²SCAN", "program": "dft", "energy_above_hull_meV_per_atom": 20, "magnetic_order": "ferromagnetic"}, "notes_on_the_results": {"notes": ["Its heat of solution on Al is 1.37 eV, counted from fcc Sr (space group Fm-3m, ferromagnetic in r²SCAN, unlike the real metal; the moments lower that metal by about 8 meV per Sr atom). That is for the growth of the host that favours the solute most, with a chemical potential, counted from the element at 0 K, of −0.34 eV for Al, in equilibrium with elemental Ge, solid MnAl from the Materials Project and solid Mn₅Ge₃ from the Materials Project. The heat would be 3.38 eV on Ge and 3.64 eV on Mn, in the growth that favours each. So those differences needn't be site preferences. The Sr prefers the site of Al to that of Ge by 2.01 eV where the host is grown poorest in Al, and the site of Al to that of Ge by 1.83 eV where it is poorest in Ge or Mn. At saturation the heat on Al is 3.30 eV, with chemical potentials, counted from the elements at 0 K, of −1.88 eV for Sr and −0.28 eV for Al, in equilibrium with elemental Ge, solid MnAl from the Materials Project, solid SrAl₂Ge₂ from the Materials Project and solid SrMn₂Ge₂ from the Materials Project. The higher the heat at saturation, the less dissolves.", "With the Sr on Al, relaxing moves the nearest atoms: 5 Ge by 0.08 to 0.63 Å outwards; 4 Mn by 0.07 Å outwards. The Sr ends 0.46 Å off the site, and as nearest neighbours has 5 Ge at 2.68 to 2.87 Å and 4 Mn at 3.04 Å. By the cell's stress and the host's bulk modulus, each atom of Sr would swell the crystal by 26.0 Å³, or 175% of a mean atom's volume. For the fixed cell's strain, 0.21 eV has been taken off its energy there. For a large misfit, larger cells changed the heats by up to 0.2 eV in our three tests, and may change them by more. The Sr has next to no moment. It changes the crystal's net moment by +0.98 μB.", "On Ge the Sr would change the volume by +24.4 Å³, ends 0.74 Å off the site, and has 5 Al at 2.66 to 2.94 Å and 4 Mn at 3.12 Å. On Mn it would change the volume by +37.9 Å³, and has 4 Ge at 2.79 Å, 4 Mn at 2.80 Å and 4 Al at 2.90 Å.", "No site between the atoms was calculated. Each cell was relaxed again after the Sr had been pushed 0.3 Å off its place, so that no symmetry could hold it. That gained no more than 0.02 eV. A lower form may still have been missed. Zero-point motion and the entropy of vibrations are left out."]}, "run_times": {"this_property": ["Choice of a supercell: 4 s on 16 vCPUs (AMD EPYC).", "r²SCAN single point (6 atoms, 1,536 k-points, spin-polarised): 21 s on 4 vCPUs (Intel Xeon 6975P-C).", "r²SCAN single point, 2 runs (6 atoms, 1,536 k-points, spin-polarised): 19 to 20 s each on 4 vCPUs (AMD EPYC).", "r²SCAN single point, 3 runs (48 atoms, 192 k-points, spin-polarised): 1.9 to 2.2 min each on 16 vCPUs (AMD EPYC), summing to 6.2 min.", "r²SCAN relaxation in a fixed cell, 9 runs (48 atoms, 3×3×3 k-mesh, spin-polarised): from 47 s (4 steps) to 2.1 min (5 steps) on 16 vCPUs (AMD EPYC), summing to 12 min.", "Together these used 4.9 vCPU-hours.", "Its runs, timed or not, include those on the perfect crystal, but not any shared ones behind its elements' energies and its competing phases."]}}